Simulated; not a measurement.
{"formula": "ZnS", "space_group": "P6_3mc", "property": "Seebeck coefficient against doping and temperature", "of": {"carriers": "holes"}, "method": {"name": "Boltzmann equation at a constant relaxation time, on HSE06's bands with spin–orbit coupling, as our own script fitted them to its levels and r²SCAN's", "program": "The DFT code and BoltzTraP2 26.3.1", "known_error": "In our only tests with gaps over 1 eV in r²SCAN, on three oxides and TiCoSb, whose gaps reach 2.2 eV, it fell short of all 14 measured coefficients, typically by a third. Our checks add no k-points between the lines that a note describes, so a value can occasionally be off by several times what they show, above all where many bands cross near an edge, as in a supercell."}, "notes": ["Each mass is that of one parabolic band with as many holes and the same conductivity or Seebeck coefficient.", "The values without an axis are for grains of all orientations side by side.", "While one sign of carrier conducts, the coefficient depends on how the relaxation time changes with energy, and not on its length. The second set of values has scattering in proportion to the density of states, which in doped crystals missed measurements by more, nearly always falling short, and sometimes had the wrong sign.", "The highest power factor is sought among the dopings of 10¹⁷ to 10²¹ per cm³ that give the coefficient the carriers' own sign, and leave the Fermi level within 0.5 eV of the gap.", "Doping only moves the Fermi level in the static crystal's bands, which is crude at 10²¹ per cm³. Phonon drag and polarons are left out, and whether the crystal can be so doped or so heated isn't calculated.", "The remaining notes are on the crystal's structure and ground state.", "The gap in r²SCAN is typically 20 to 30% too narrow, by our tests."], "values": {"net_doping_per_cm3": [1e+18, 1e+19, 1e+20, 1e+21], "seebeck_coefficient_microvolt_per_K": {"300 K": [542, 347, 175, null], "600 K": [664, 466, 276, null], "900 K": [726, 528, 332, 153]}, "seebeck_coefficient_with_scattering_by_density_of_states_microvolt_per_K": {"300 K": [469, 274, 105, null], "600 K": [586, 389, 205, null], "900 K": [656, 458, 267, null]}, "seebeck_coefficient_by_axis_microvolt_per_K": {"a": {"300 K": [549, 353, 180, 68], "600 K": [669, 472, 281, 119], "900 K": [731, 533, 338, 158]}, "c": {"300 K": [null, null, null, null], "600 K": [null, null, null, null], "900 K": [null, null, null, null]}}, "conductivity_over_relaxation_time_1e18_per_ohm_m_s": {"300 K": [0.022, 0.22, 2.0, null], "600 K": [null, null, null, null], "900 K": [null, null, null, null]}, "conductivity_over_relaxation_time_by_axis_1e18_per_ohm_m_s": {"a": {"300 K": [0.025, 0.24, 2.3, 23], "600 K": [0.023, 0.23, 2.3, 23], "900 K": [0.023, 0.23, 2.3, 23]}, "c": {"300 K": [null, null, null, null], "600 K": [null, null, null, null], "900 K": [null, null, null, null]}}, "fermi_level_below_the_valence_band_top_eV": {"300 K": [-0.1, -0.03, 0.04, 0.19], "600 K": [-0.26, -0.14, -0.01, 0.18], "900 K": [-0.44, -0.26, -0.08, 0.16]}, "conductivity_mass_in_electron_masses": {"300 K": [1.3, 1.3, 1.4, null], "600 K": [null, null, null, null], "900 K": [null, null, null, null]}, "seebeck_mass_in_electron_masses": {"300 K": [1.5, 1.5, 1.7, null], "600 K": [1.9, 1.9, 2.0, null], "900 K": [2.0, 2.0, 2.0, 2.1]}, "highest_power_factor_over_relaxation_time_1e10_W_per_m_K2_s": {"300 K": null, "600 K": null, "900 K": null}, "doping_at_that_power_factor_per_cm3": {"300 K": null, "600 K": null, "900 K": null}, "seebeck_coefficient_at_that_power_factor_microvolt_per_K": {"300 K": null, "600 K": null, "900 K": null}, "with_a_coefficient_of_at_least_100_microvolt_per_K": {"highest_power_factor_over_relaxation_time_1e10_W_per_m_K2_s": {"300 K": null}, "doping_at_that_power_factor_per_cm3": {"300 K": null}, "seebeck_coefficient_at_that_power_factor_microvolt_per_K": {"300 K": null}}, "gap_of_these_bands_eV": 3.36}, "structure": {"cell": {"a": 3.811, "c": 31.137}, "sites": [["Zn", "2a", 0, 0, 0], ["Zn", "2a", 0, 0, 0.2002], ["Zn", "2b", "1/3", "2/3", 0.1001], ["Zn", "2b", "1/3", "2/3", 0.4001], ["Zn", "2b", "1/3", "2/3", 0.8001], ["S", "2a", 0, 0, 0.0749], ["S", "2a", 0, 0, 0.2751], ["S", "2b", "1/3", "2/3", 0.1752], ["S", "2b", "1/3", "2/3", 0.475], ["S", "2b", "1/3", "2/3", 0.8751]], "relaxed_in": "r²SCAN", "starting_structure": "a measured one from the Crystallography Open Database"}, "ground_state": {"method": "r²SCAN", "program": "dft", "energy_above_hull_meV_per_atom": 0, "magnetic_order": "none"}, "notes_on_the_results": {"notes": ["The bands are r²SCAN's, corrected by a fit to HSE06's own levels at 32 k-points. Near the edges the fit misses a point that is left out of it by about 2 meV, on average.", "The bands have a gap of 3.36 eV, against a gap of 2.70 eV in r²SCAN with spin–orbit coupling.", "The sums count the calculated bands' states within 1.2 eV of the band edges, with BoltzTraP2's limit on the Fermi function's argument (fd._FD_XMAX) set to 60. For the second set, our script finds the mean squared velocity at each energy in bins of 0.005 meV, on up to eight randomly shifted k-meshes.", "BoltzTraP2 interpolated the bands from 129 k-points that symmetry leaves distinct, and misses further points near the edges by about 3 meV. The crystal's lattice planes lie up to 31.1 Å apart, so each k-point near a band edge was put on a line of 16 across the zone, at right angles to those planes. As a check, the sums were repeated with lines of half as many, and with a Fourier series that is smoother from one line to the next, each time with other random shifts. That changes the given tables of Seebeck coefficients and conductivities by 5% or less, with a coefficient's size taken as at least 86 μV/K and at most 500. Any that it changes by over 5%, or doesn't give, is null, as is an axis's coefficient wherever its conductivity is. So is any mass or power factor that rests on one, or itself changes by over 10%, or whose best doping isn't settled."]}, "run_times": {"this_property": ["r²SCAN+SOC single point with band energies, 6 runs (20 atoms, 36 k-points): from 13 s (bands at 5 k-points) to 53 s (bands at 47 k-points) on 16 vCPUs, summing to 3.5 min.", "Gaussian-process model of a hybrid's correction to the bands, 3 runs: 1 to 2 s each on 4 vCPUs (AMD EPYC), summing to 4 s.", "HSE06+SOC single point with band energies, 5 runs (20 atoms, 25 k-points, light settings): from 2.1 min (bands at 4 k-points) to 3.6 min (bands at 6 k-points) on 32 vCPUs (AMD EPYC), summing to 14 min.", "BoltzTraP2, band interpolation and Boltzmann transport, 3 runs (20 atoms, 58 bands): from 49 s (77 irreducible k-points) to 3.2 min (129 irreducible k-points) on 4 vCPUs (AMD EPYC), summing to 6.6 min.", "Together these used 9.1 vCPU-hours."]}}